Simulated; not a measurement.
{"defect": "a vacancy of O", "place": "0.3 Å into the amorphous SiO₂ from interface 1, amorphous La₂O₃ under amorphous SiO₂", "stack": "amorphous La₂O₃ on amorphous SiO₂", "series": ["the O vacancy in a stack of amorphous La₂O₃ on amorphous SiO₂, by its depth at interface 1, amorphous La₂O₃ under amorphous SiO₂"], "model": "The clean cell has 195 atoms and is 11.0 × 11.0 Å in the plane. It repeats 13 Å of amorphous La₂O₃ and 13 Å of amorphous SiO₂, with no vacuum. The periodic stack has 13 Å of amorphous La₂O₃ and 13 Å of amorphous SiO₂, with two abrupt interfaces and no hydrogen. Both glasses were melted and quenched together, with walls to keep their cations from mixing, on the learned potential NEP89, and then annealed on the learned potential PET-MAD, while a restraint kept the layers from polarising along the normal. This one was chosen from 8 that r²SCAN relaxed, by their energies, gaps, built-in fields and odd coordinations. r²SCAN aged it by keeping whichever of 280 local disturbances lowered it, and relaxed its atoms and its period at a fixed area. It is one model of many possible local structures.", "method": "Plane-wave PAW DFT in our DFT code, with waves that fade out about a cutoff of 510 eV and end at 561, the one k-point (¼, ¼, ¼) and 0.01 eV of Gaussian smearing. The meta-GGA r²SCAN and the screened hybrid HSE06 each relaxed all the atoms, at a fixed lattice. The learned potential PET-MAD, which knows no charge, relaxed 36 starts near this site and proposed 4 forms. Rough neutral single points, and then the relaxed states' orbitals, suggested which charges could be stable with the Fermi level between about -1.6 and 5.4 eV on HSE06's scale below. No charge past ±4 was tried, nor past ±2 in a cell that differs from the clean one only by an O atom or an added H. r²SCAN relaxed the likeliest forms, and some that were built by rule, with the charge +2, +1, 0 or −1. In each charge that it held, it also relaxed any new form among the lowest two that another learned potential found from those forms and 32 or more distortions. That search had two rounds, whose starts and forms are counted together, repeats included. The second had more and other distortions, and handed up to twice as many forms to r²SCAN. HSE06 relaxed the lowest of them and further starts, with the charge +2, +1, 0 or −1. Each charge's lowest state was then solved again, in every functional, with a free spin and a search for lower electronic states. A charge counts only if it stays at the defect. Its periodic images are removed by this study's own solution of Komsa and Pasquarello's model, with a Gaussian charge and a fitted dipole between layers of calculated permittivity, lined up at the far atoms. As a check, HSE06 relaxed each state again in a cell of twice the area, without that search. A layer's band edges are calculated apart, in the same functional on a k-mesh, and lined up by the potential at its inner atoms. They are the bulk material's, and lack a thin layer's confinement, though a monolayer's are those of the lone sheet. A crystal's have r²SCAN's shift from spin–orbit coupling, which nothing else has, and a glass's lie in the tails of its bands. No energy has vibrations or temperature.", "known_errors": "Against 10 measured levels of dangling bonds at Si and SiC under SiO₂, HSE06 was 0.58 eV off on average (28% of the gap). That failed our check, as it did no better between like cases than predicting no change. On Si its +1/0 levels were on average 0.31 eV too low (28%), and its 0/−1 levels 0.13 eV too high (12%). On SiC those of a C adatom over a second-layer C, which may not be the measured centre, were 2.01 eV too high (62%). Against 46 measured levels of main-group defects in bulk crystals, placed in the middle of such stacks' channels, HSE06 gave a value for 43, and was 0.13 eV off on average (7% of the gap). That missed our marks, but beat predicting no change between like cases. Against 24 measured levels of transition metals placed likewise, HSE06 was 0.18 eV off on average (13% of the gap). That passed our check. Against 9 measured levels in insulators, which are less surely assigned, HSE06 gave a value for 7, and was 0.54 eV off on average (8% of the insulator's calculated gap), mostly too low. That missed our marks, but beat predicting no change between like cases. Against 36 measured valence offsets at insulators, HSE06 was 0.73 eV off on average (36% of their size), mostly too low. That missed our marks, but beat predicting no change between like cases. HSE06's isotropic hyperfine couplings were a median of 22% from 9 measured ones. That missed our marks, but beat predicting no change between like cases. A 4×4 k-mesh moved r²SCAN's formation energies of seven defects by up to 0.03 eV (about 1%) in a stack on Si that is 12 Å wide, and a Si vacancy's by 0.18 eV (about 5%) in one of 11 Å. The search for forms had one round unless the method says two, and it can miss a lower one, above all in a glass. After one round, a harder search put some charge over 0.1 eV lower in r²SCAN in 18 of 70 random defects, by 0.55 eV on average (19% of those formation energies) and up to 1.3. After two, a third round did so in 8 of 50 others, by 0.47 eV on average (23% of those formation energies) and up to 1.0. A state with fewer than two unpaired electrons had our DFT code's light search for lower electronic states, and its standard one lowered none of 180 such states. In 139 defects, VASP's r²SCAN levels on the same structures differed by 0.02 eV on average (0.8% of the first layer's HSE06 gap).", "notes": ["In charge +2 and +1 the atoms ended in different forms in HSE06 and r²SCAN, so part of their difference is one of structure.", "In HSE06's charge +2 the atoms that have moved or rebonded reach nearly or right across the cell, so that form may need its own periodic images. ", "The defect may have further levels in its own layer's wider gap, since a charge whose orbital lies in the bands of amorphous La₂O₃ can't be kept on it here."], "conventions": "Edges, levels and orbitals count from each functional's own valence edge of amorphous La₂O₃, where that layer comes nearest to the defect. A formation energy has the Fermi level there, and exchanges atoms with O₂ molecules. Atoms keep their numbers in the clean stack. The near atoms' places count from the defect's centre, with z across the layers. Each is at its periodic image nearest that, so a bond may cross the cell's edge. An IAO charge is an atom's charge in our DFT code's intrinsic atomic orbitals. A distortion includes any shift of whole layers against each other, which so small a cell can exaggerate.", "the_site_in_the_clean_stack_in_HSE06": {"atoms": [{"atom": "O42", "bonds_angstrom": ["Si 1.603", "La 2.407", "La 2.474"], "bond_angles_degrees": [119.8, 119.9, 120.1], "iao_charge": -0.86}], "distances_between_its_neighbours_angstrom": [3.49, 3.56, 4.23]}, "band_edges_eV": {"HSE06": {"amorphous La₂O₃": {"valence": 0.0, "conduction": 4.72}, "amorphous SiO₂": {"valence": -2.05, "conduction": 5.43}}, "HISS": {"amorphous La₂O₃": {"valence": 0.0, "conduction": 5.35}, "amorphous SiO₂": {"valence": -2.32, "conduction": 6.22}}, "TASK": {"amorphous La₂O₃": {"valence": 0.0, "conduction": 4.85}, "amorphous SiO₂": {"valence": -2.11, "conduction": 6.39}}, "r²SCAN": {"amorphous La₂O₃": {"valence": 0.0, "conduction": 3.73}, "amorphous SiO₂": {"valence": -1.84, "conduction": 4.52}}}, "lowest held charges as the Fermi level rises through the gap of amorphous La₂O₃": {"HSE06": ["+2", "0"], "HISS": ["+2", "0"], "TASK": ["+2", "0"], "r²SCAN": ["+2", "0"]}, "charge_transition_levels": [{"charges": "+2/+1", "eV": {"HSE06": 2.77, "HISS": 3.18, "TASK": 2.41, "r²SCAN": 1.99}, "against amorphous La₂O₃": {"in the gap": ["HSE06", "HISS", "TASK", "r²SCAN"]}, "in_HSE06": {"both_charges_can_be_the_lowest": false, "mass_weighted_distortion_angstrom_root_u": 21.6, "note": "The two charges differ in their bonds, so the distortion and any relaxation energy include that rebonding, which may have a barrier.", "from the edges of amorphous La₂O₃, eV": {"over_valence": 2.77, "under_conduction": 1.95}, "from the edges of amorphous SiO₂, eV": {"over_valence": 4.82, "under_conduction": 2.66}}}, {"charges": "+2/0", "eV": {"HSE06": 2.47, "HISS": 2.94, "TASK": 2.12, "r²SCAN": 1.79}, "against amorphous La₂O₃": {"in the gap": ["HSE06", "HISS", "TASK", "r²SCAN"]}, "in_HSE06": {"both_charges_can_be_the_lowest": true, "mass_weighted_distortion_angstrom_root_u": 21.5, "note": "The two charges differ in their bonds, so the distortion and any relaxation energy include that rebonding, which may have a barrier.", "from the edges of amorphous La₂O₃, eV": {"over_valence": 2.47, "under_conduction": 2.25}, "from the edges of amorphous SiO₂, eV": {"over_valence": 4.52, "under_conduction": 2.95}}}, {"charges": "+1/0", "eV": {"HSE06": 2.17, "HISS": 2.69, "TASK": 1.84, "r²SCAN": 1.6}, "against amorphous La₂O₃": {"in the gap": ["HSE06", "HISS", "TASK", "r²SCAN"]}, "in_HSE06": {"both_charges_can_be_the_lowest": false, "from the edges of amorphous La₂O₃, eV": {"over_valence": 2.17, "under_conduction": 2.55}, "from the edges of amorphous SiO₂, eV": {"over_valence": 4.22, "under_conduction": 3.25}, "at the fixed atoms of charge +1": {"vertical_level_eV": 3.77, "relaxation_energy_eV": 1.6}, "at the fixed atoms of charge 0": {"vertical_level_eV": 0.63, "relaxation_energy_eV": 1.55}, "eV in a cell of twice the area": 2.19}}], "U = E(q+1) + E(q−1) − 2E(q), in eV, by q": {"+1": {"HSE06": -0.6, "HISS": -0.48, "TASK": -0.57, "r²SCAN": -0.39}}, "charge_states": [{"charge": "+2", "formation_energy_eV": {"HSE06": 0.79, "HISS": 0.28, "r²SCAN": 2.31}, "in_HSE06": {"net_spin_moment_mu_B": 0, "atoms": [{"atom": "Si110", "bonds_angstrom": {"O78": 1.602, "O162": 1.639, "O165": 1.648, "O186": 1.724}, "bond_angles_degrees": [86.3, 103.9, 109.0, 114.4, 119.9, 122.0], "iao_charge": 1.78, "iao_charge_in_the_clean_stack": 1.77}, {"atom": "La7", "bonds_angstrom": {"O177": 2.135, "O70": 2.35, "O151": 2.459, "O84": 2.517, "O166": 2.89, "O187": 2.95}, "iao_charge": 1.18, "iao_charge_in_the_clean_stack": 1.23}, {"atom": "La25", "bonds_angstrom": {"O74": 2.172, "O167": 2.334, "O166": 2.438, "O140": 2.534, "O64": 2.559, "O186": 2.794}, "iao_charge": 1.19, "iao_charge_in_the_clean_stack": 1.21}, {"atom": "La6", "bonds_angstrom": {"O76": 2.331, "O188": 2.402, "O53": 2.424, "O154": 2.461, "O39": 2.474, "O176": 2.907}, "iao_charge": 1.25, "iao_charge_in_the_clean_stack": 1.23}, {"atom": "O137", "bonds_angstrom": {"La29": 2.354, "La16": 2.38, "La22": 2.556}, "bond_angles_degrees": [90.5, 98.1, 148.0], "iao_charge": -0.77, "iao_charge_in_the_clean_stack": -0.79}, {"atom": "La8", "bonds_angstrom": {"O132": 2.271, "O66": 2.298, "O153": 2.329, "O81": 2.7, "O56": 2.761, "O178": 2.902, "O195": 2.914}, "iao_charge": 1.1, "iao_charge_in_the_clean_stack": 1.1}, {"atom": "O168", "bonds_angstrom": {"La12": 2.279, "La19": 2.53, "La11": 2.651, "La3": 2.695}, "bond_angles_degrees": [91.5, 94.1, 98.5, 110.5, 122.4, 133.7], "iao_charge": -0.75, "iao_charge_in_the_clean_stack": -0.77}, {"atom": "La17", "bonds_angstrom": {"O146": 2.267, "O153": 2.347, "O190": 2.361, "O89": 2.449, "O48": 2.563, "O54": 2.96}, "iao_charge": 1.11, "iao_charge_in_the_clean_stack": 1.1}], "distances_across_the_defect_angstrom": {"Si110–La7": 3.96, "Si110–La25": 4.01, "La7–La25": 4.51}, "new_bonds_angstrom": {"La5–O183": 2.91, "La6–O176": 2.91, "La7–O166": 2.89, "La8–O81": 2.7, "La17–O89": 2.45, "La19–O168": 2.53, "La25–O64": 2.56, "La34–O62": 2.47, "Si110–O186": 1.72}, "broken_bonds_angstrom": {"La6–O137": 3.25, "La8–O168": 3.32, "La17–O142": 3.39, "La19–O177": 3.22, "La24–O62": 3.33, "La34–O64": 3.91}, "largest_move_of_a_host_atom_angstrom": {"within 5 Å": 1.46, "beyond": 0.89}, "included_correction_for_periodic_images_eV": 0.21, "near_atoms_angstrom": {"O186": [1.21, -0.96, 0.28], "Si110": [0.87, 0.0, 1.68], "O162": [-0.62, 0.61, 1.97], "La7": [-1.01, 2.02, -1.15], "O166": [-2.2, -0.59, -1.5], "O78": [1.92, 1.21, 1.58], "La25": [-0.72, -2.48, -1.04], "Si125": [1.67, -2.33, 1.29], "O165": [1.24, -1.35, 2.55], "O151": [-3.01, 1.25, 0.06], "O177": [-0.4, 1.33, -3.08], "O187": [1.75, 2.87, -0.55], "Si94": [-3.51, -0.07, -0.71], "Si106": [2.7, 2.31, 0.62], "O74": [-0.1, -1.99, -3.07], "O140": [0.85, -3.52, 0.65], "Si113": [-1.59, 1.68, 2.88], "O48": [3.32, -0.05, -2.51], "O84": [-0.74, 4.27, -0.05], "La19": [1.68, -0.83, -4.26], "O64": [-3.1, -3.41, -0.8], "O70": [-2.82, 3.15, -2.16], "O167": [-0.44, -4.63, -1.89], "O54": [-4.8, 0.35, -1.62], "O190": [4.76, -2.44, -1.91], "La12": [0.4, -4.57, -4.15], "O146": [-3.82, -1.38, -4.85], "O168": [1.62, -3.09, -5.38], "La17": [5.13, -1.22, -3.89], "O153": [3.69, -0.68, -5.66], "La11": [-0.44, -2.37, -6.89], "O89": [4.88, -3.56, -4.56], "O132": [1.33, -1.62, -8.2], "La3": [3.52, -4.79, -6.26], "La8": [3.54, -1.75, -7.73], "O66": [3.17, 0.39, -8.48], "O195": [2.5, -4.43, -8.22], "O178": [5.36, -3.98, -7.34], "La16": [2.39, 4.28, -9.08], "O81": [-5.12, -1.16, -8.94], "La22": [1.19, -3.31, -9.96], "O56": [3.41, -2.55, -10.37], "O39": [-0.05, 1.63, -11.1], "O76": [3.09, 2.74, -10.68], "O137": [0.69, 5.23, -10.45], "O154": [0.37, 1.44, 11.98], "La29": [-1.59, -5.27, -10.74], "O176": [2.25, 0.03, -12.38], "La6": [1.6, 2.86, -12.47], "O188": [3.67, 2.04, 12.65], "O53": [3.06, 4.74, -12.94]}}}, {"charge": "+1", "formation_energy_eV": {"HSE06": 3.56, "HISS": 3.45, "r²SCAN": 4.3}, "in_HSE06": {"net_spin_moment_mu_B": 1, "atoms": [{"atom": "Si110", "bonds_angstrom": {"O162": 1.616, "O78": 1.618, "O165": 1.62, "La7": 3.552}, "bond_angles_degrees": [84.4, 86.6, 111.5, 111.9, 114.7, 145.1], "iao_charge": 1.42, "iao_charge_in_the_clean_stack": 1.77}, {"atom": "La7", "bonds_angstrom": {"O177": 2.182, "O70": 2.335, "O151": 2.417, "O84": 2.533, "O187": 2.903, "Si110": 3.552}, "iao_charge": 1.15, "iao_charge_in_the_clean_stack": 1.23}, {"atom": "La25", "bonds_angstrom": {"O74": 2.168, "O167": 2.326, "O166": 2.423, "O140": 2.485, "O186": 2.581}, "iao_charge": 1.14, "iao_charge_in_the_clean_stack": 1.21}], "distances_across_the_defect_angstrom": {"Si110–La7": 3.55, "Si110–La25": 3.78, "La7–La25": 4.42}, "largest_move_of_a_host_atom_angstrom": {"within 5 Å": 0.3, "beyond": 0.17}, "hirshfeld_spins": {"Si110": 0.5, "La7": 0.11}, "hyperfine_couplings_MHz": [{"atom": "Si110", "isotope": "Si-29", "isotropic": -689.7, "principal_values": [-778.7, -645.3, -645.2]}, {"atom": "La7", "isotope": "La-139", "isotropic": 115.6, "principal_values": [98.0, 98.8, 150.0]}, {"atom": "O162", "isotope": "O-17", "isotropic": -78.4, "principal_values": [-100.4, -68.0, -66.7]}, {"atom": "O78", "isotope": "O-17", "isotropic": -50.5, "principal_values": [-75.0, -38.6, -37.9]}], "localised_orbitals": [{"eV": 0.33, "spin": "up", "filling": 1.0, "share_on_the_near_atoms": 0.94, "largest_shares": {"Si110": 0.49, "O78": 0.09, "O162": 0.09, "O165": 0.08}}, {"eV": 3.23, "spin": "down", "filling": 0.0, "share_on_the_near_atoms": 0.94, "largest_shares": {"Si110": 0.45, "La7": 0.1, "O78": 0.07, "O162": 0.07}}], "included_correction_for_periodic_images_eV": 0.06, "near_atoms_angstrom": {"Si110": [0.56, 0.15, 1.52], "La7": [-0.86, 2.02, -1.14], "O78": [1.84, 1.14, 1.4], "O162": [-0.67, 0.74, 2.38], "O186": [1.97, -1.67, -0.32], "O165": [1.0, -1.33, 2.02], "La25": [-0.37, -2.37, -1.14], "O166": [-2.23, -0.89, -1.61], "O151": [-2.8, 1.1, -0.02], "O177": [-0.19, 1.04, -2.97], "Si125": [1.73, -2.49, 1.07], "O187": [1.86, 2.87, -0.62], "Si94": [-3.43, -0.16, -0.8], "Si106": [2.74, 2.26, 0.6], "O140": [0.74, -3.67, 0.66], "O74": [0.03, -2.07, -3.25], "Si113": [-1.66, 1.81, 3.12], "O84": [-0.64, 4.22, 0.1], "O70": [-2.63, 3.16, -2.16], "O167": [-0.36, -4.59, -1.86]}}, "change of HSE06's formation energy in a cell of twice the area, eV": -0.02, "higher_forms_without_the_electronic_search": {"HSE06": [{"eV_higher": 0.04, "net_spin_moment_mu_B": 1, "new_bonds_angstrom": {"La5–O183": 3.03, "La7–O166": 2.84, "La17–O89": 2.53, "La19–O168": 2.58, "La20–O73": 2.84, "La25–O64": 2.61, "La34–O62": 2.46}, "broken_bonds_angstrom": {"La17–O142": 3.29, "La19–O177": 3.16, "La24–O62": 3.36, "La34–O64": 3.96}}], "r²SCAN": [{"eV_higher": 0.05, "net_spin_moment_mu_B": 1, "new_bonds_angstrom": {"La7–O166": 3.04}}]}}, {"charge": "0", "formation_energy_eV": {"HSE06": 5.73, "HISS": 6.15, "r²SCAN": 5.9}, "in_HSE06": {"net_spin_moment_mu_B": 0, "atoms": [{"atom": "Si110", "bonds_angstrom": {"O162": 1.686, "O165": 1.687, "O78": 1.7, "La7": 3.261, "La25": 3.42}, "iao_charge": 1.05, "iao_charge_in_the_clean_stack": 1.77}, {"atom": "La7", "bonds_angstrom": {"O177": 2.202, "O151": 2.438, "O70": 2.459, "O84": 2.539, "O187": 2.847, "Si110": 3.261}, "iao_charge": 1.12, "iao_charge_in_the_clean_stack": 1.23}, {"atom": "La25", "bonds_angstrom": {"O74": 2.204, "O167": 2.403, "O166": 2.435, "O140": 2.484, "O186": 2.562, "Si110": 3.42}, "iao_charge": 1.12, "iao_charge_in_the_clean_stack": 1.21}], "distances_across_the_defect_angstrom": {"Si110–La7": 3.26, "Si110–La25": 3.42, "La7–La25": 4.29}, "largest_move_of_a_host_atom_angstrom": {"within 5 Å": 0.25, "beyond": 0.07}, "localised_orbitals": [{"eV": 1.42, "spin": "both", "filling": 1.0, "share_on_the_near_atoms": 0.94, "largest_shares": {"Si110": 0.5, "O78": 0.08, "La7": 0.08, "O165": 0.08}}], "included_correction_for_periodic_images_eV": 0.0, "near_atoms_angstrom": {"Si110": [0.49, 0.11, 1.23], "La7": [-0.82, 1.98, -1.1], "O78": [1.91, 1.05, 1.31], "La25": [-0.33, -2.28, -1.07], "O162": [-0.57, 0.75, 2.38], "O165": [1.02, -1.33, 1.93], "O186": [2.09, -1.87, -0.34], "O166": [-2.28, -0.93, -1.63], "O151": [-2.83, 1.09, -0.05], "O177": [-0.23, 1.09, -3.03], "Si125": [1.73, -2.55, 1.11], "O187": [1.84, 2.9, -0.63], "Si94": [-3.45, -0.18, -0.82], "Si106": [2.72, 2.23, 0.56], "O74": [0.02, -2.03, -3.23], "O140": [0.7, -3.71, 0.69], "Si113": [-1.59, 1.77, 3.09], "O84": [-0.66, 4.22, 0.1], "O70": [-2.68, 3.19, -2.15], "O167": [-0.37, -4.55, -1.85]}}, "change of HSE06's formation energy in a cell of twice the area, eV": 0.0, "higher_forms_without_the_electronic_search": {"HSE06": [{"eV_higher": 0.12, "net_spin_moment_mu_B": 0, "new_bonds_angstrom": {"La2–O81": 2.6, "La4–O54": 2.94, "La4–O70": 2.67, "La7–O78": 2.55, "La7–O162": 2.54, "La11–O74": 2.65, "La13–O76": 3.12, "La17–O89": 2.6, "La20–O73": 2.59, "La25–O177": 2.86, "La28–O41": 2.54}, "broken_bonds_angstrom": {"La4–O74": 3.98, "La7–O70": 3.52, "La10–O81": 4.28, "La11–O58": 3.7, "La17–O142": 3.59, "La28–O177": 4.4, "La33–O41": 3.69}}], "r²SCAN": [{"eV_higher": 0.19, "net_spin_moment_mu_B": 0, "new_bonds_angstrom": {"La2–O81": 2.62, "La4–O54": 2.98, "La4–O70": 2.66, "La7–O78": 2.57, "La7–O162": 2.56, "La10–O195": 2.64, "La11–O74": 2.69, "La13–O76": 3.07, "La17–O89": 2.65, "La25–O177": 2.83, "La28–O41": 2.57}, "broken_bonds_angstrom": {"La4–O74": 3.97, "La7–O70": 3.48, "La10–O81": 4.22, "La11–O58": 3.68, "La17–O142": 3.29, "La19–O168": 4.04, "La28–O177": 4.43, "La33–O41": 3.67}}, {"eV_higher": 0.79, "net_spin_moment_mu_B": 0, "new_bonds_angstrom": {"La5–O183": 3.01, "La7–O78": 3.14, "La7–O162": 3.05, "La7–O166": 2.8, "La17–O89": 2.69, "La25–O64": 2.63, "La35–O178": 3.03}, "broken_bonds_angstrom": {"La8–O178": 3.25, "La24–O62": 3.31, "La34–O64": 3.84}}]}}], "to_add_to_HSE06's_formation_energies_eV": {"with O from amorphous SiO₂ that is in equilibrium with the element Si": -4.29}, "charges_tried_and_not_held": {"HSE06": {"−1": "an electron lay in the stack's own empty states, wholly or in part"}, "r²SCAN": {"−1": "an electron lay in the stack's own empty states, wholly or in part"}}, "agreement_of_the_functionals": {"formation_energies_of_one_sign": "3 of 3"}, "run_times": ["r²SCAN relaxation in our DFT code, 15 runs (194 to 195 atoms): 94 to 1,250 s each on 16 vCPUs (AMD EPYC, AMD EPYC 9755, Intel Xeon).", "search of the defect's forms with the learned potential PET-MAD, 2 runs (194 atoms): 108 to 188 s each on 16 vCPUs (AMD EPYC).", "r²SCAN single point with a search for lower states in our DFT code, 5 runs (194 to 195 atoms): 114 to 461 s each on 16 vCPUs (AMD EPYC, AMD EPYC 9755, Intel Xeon).", "r²SCAN rough single points on the proposed forms in our DFT code (194 atoms): 269 s on 16 vCPUs (Intel Xeon).", "relaxations with a learned potential, and not DFT, 6 runs (194 atoms): 5 to 13 s each on one shared H100.", "HSE06 relaxation in our DFT code, 7 runs (194 to 195 atoms): 423 to 2,974 s each on 16 vCPUs (AMD EPYC, Intel Xeon).", "HSE06 single point with a search for lower states in our DFT code (195 atoms): 28 s on one H200.", "HSE06 single point with a search for lower states in our DFT code, 7 runs (194 atoms): 598 to 4,806 s each on 32 vCPUs (AMD EPYC, Intel Xeon).", "HISS single point with a search for lower states in our DFT code, 3 runs (194 atoms): 621 to 1,133 s each on 32 vCPUs (AMD EPYC, Intel Xeon).", "HISS single point with a search for lower states in our DFT code (195 atoms): 43 s on one H200.", "TASK single point with a search for lower states in our DFT code, 4 runs (194 to 195 atoms): 116 to 317 s each on 16 vCPUs (AMD EPYC, Intel Xeon).", "HSE06 relaxation in our DFT code, 4 runs (389 to 390 atoms): 36 to 108 s each on one H100."]}